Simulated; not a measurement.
{"formula": "ZnCrTiS4", "space_group": "Imma", "property": "orbital make-up of the electronic states", "method": {"name": "r²SCAN, with Löwdin's projections of the states", "program": "our DFT code", "known_error": "In our tests on 61 crystals, our DFT code and VASP agreed within 0.05 eV on a centre and 1 point on a share nine times in ten, but another choice of orbitals often changes a share by 10 to 60% of itself, and typically moves a centre by 0.1 eV, or by 0.3 for an early metal's d and 0.7 for a metal's p."}, "notes": ["Our DFT code projects the states on free atoms' orbitals, made orthogonal by Löwdin's method, and our own script averages over energy, so counts and shares are approximate.", "A shell's centre is the mean energy of the middle 80% of its filled states, over all its element's atoms, and its marks are the means around their 10% and 90% points. Its count includes its share of the bonds, so a formally empty shell has one too.", "In our tests against measurement (in arXiv:1505.05245 and arXiv:2007.11150), r²SCAN put the d states of Zn and Cd 1.6 to 3.2 eV too high.", "Energies are from the valence-band top, and states are counted down to −17 eV. A shell may have gaps between its marks, so its centre is a mean and needn't be a level. Weight in a distant band can pull a mark far out, and the centre too.", "The shares of the highest filled and the lowest empty state are means over any states that are degenerate with them. Those within 0.3 eV can differ, since a flatter band nearby can outweigh that state.", "The rest of the states lies in shells that aren't named, such as most elements' outer s, or in no orbital, as between the atoms. Most metals' empty p shells aren't projected on, so their neighbours' counts and shares take in part of that weight.", "The remaining notes are on the crystal's structure and ground state.", "r²SCAN can choose the wrong magnetic order, or give one to a crystal that really has none."], "caution": "The crystal's structure or ground state is in some doubt; see the notes after the results.", "values": {"filled_shells": {"Zn 3d": {"electrons_per_atom": 10.0, "centre_eV": -7.68, "lower_mark_eV": -7.9, "upper_mark_eV": -6.8}, "Cr 3d": {"electrons_per_atom": 4.7, "centre_eV": -3.18, "lower_mark_eV": -6.2, "upper_mark_eV": -1.8}, "Ti 3d": {"electrons_per_atom": 2.6, "centre_eV": -2.87, "lower_mark_eV": null, "upper_mark_eV": -0.1}, "S 3p": {"electrons_per_atom": 4.8, "centre_eV": -3.98, "lower_mark_eV": -6.3, "upper_mark_eV": -2.2}}, "shares_within_0.3_eV_of_the_valence_band_top_percent": {"Ti 3d": 77, "S 3p": 10, "Cr 3d": 6, "the rest": 6}, "shares_within_0.3_eV_of_the_conduction_band_bottom_percent": {"Ti 3d": 67, "Cr 3d": 17, "S 3p": 10, "the rest": 6}, "shares_of_the_highest_filled_state_percent": {"Ti 3d": 80, "S 3p": 11, "Cr 3d": 4, "the rest": 4}, "shares_of_the_lowest_empty_state_percent": {"Ti 3d": 75, "Cr 3d": 13, "S 3p": 5, "the rest": 6}}, "structure": {"cell": {"a": 7.081, "b": 7.216, "c": 10.08}, "sites": [["Zn", "4e", 0, 0.25, 0.6279], ["Cr", "4a", 0, 0, 0], ["Ti", "4c", 0.25, 0.25, 0.25], ["S", "8h", 0, 0.012, 0.2405], ["S", "8i", 0.2301, 0.25, 0.0049]], "relaxed_in": "r²SCAN", "starting_structure": "a calculated one from the Alexandria database"}, "ground_state": {"method": "r²SCAN", "program": "our DFT code", "energy_above_hull_meV_per_atom": 35, "magnetic_order": "antiferromagnetic", "kind_of_order_is_decided_in_this_method": false}, "notes_on_the_results": {"notes": ["Part of Ti 3d lies far down, among the s bands, which pull its lower mark down to −7.9 eV, so that isn't given as a value.", "The remaining notes are on the crystal's structure and ground state.", "The magnetic order is undecided, since the lowest states are too close to rank with confidence.", "In its magnetic order, a distortion strains the crystal by up to 0.3% and shifts atoms by up to 0.04 Å, which is averaged out in the structure that is given.", "Calculated moments can open a gap as narrow as this crystal's in one that is really a metal, as r²SCAN's do in TaSe₂, though a real gap may also be wider."]}, "run_times": {"this_property": ["Our DFT code, r²SCAN single point with density of states (28 atoms, 6×6×6 k-mesh, 10×10×10 k-mesh for the density of states, spin-polarised): 10 min on 16 vCPUs (AMD EPYC)."]}}